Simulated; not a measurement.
{"formula": "Rb2TlBr5", "space_group": "I4mm", "property": "orbital make-up of the electronic states", "method": {"name": "r²SCAN+rVV10, with Löwdin's projections of the states", "program": "our DFT code", "known_error": "In our tests on 61 crystals, our DFT code and VASP agreed within 0.05 eV on a centre and 1 point on a share nine times in ten, but another choice of orbitals often changes a share by 10 to 60% of itself, and typically moves a centre by 0.1 eV, or by 0.3 for an early metal's d and 0.7 for a metal's p."}, "notes": ["Our DFT code projects the states on free atoms' orbitals, made orthogonal by Löwdin's method, and our own script averages over energy, so counts and shares are approximate.", "A shell's centre is the mean energy of the middle 80% of its filled states, over all its element's atoms, and its marks are the means around their 10% and 90% points. Its count includes its share of the bonds, so a formally empty shell has one too.", "Energies are from the valence-band top, and states are counted down to −17 eV. A shell may have gaps between its marks, so its centre is a mean and needn't be a level. Weight in a distant band can pull a mark far out, and the centre too.", "The shares of the highest filled and the lowest empty state are means over any states that are degenerate with them. Those within 0.3 eV can differ, since a flatter band nearby can outweigh that state.", "The rest of the states lies in shells that aren't named, such as most elements' outer s, or in no orbital, as between the atoms. Most metals' empty p shells aren't projected on, so their neighbours' counts and shares take in part of that weight.", "These states are calculated without spin–orbit coupling, which would split Br 4p, Rb 4p and Tl 6p.", "The remaining notes are on the crystal's structure and ground state.", "The gap of a halide in r²SCAN+rVV10 is typically 25 to 35% too narrow, by our tests."], "caution": "The crystal's structure or ground state is in some doubt; see the notes after the results.", "values": {"filled_shells": {"Rb 4p": {"electrons_per_atom": 6.0, "centre_eV": -9.77, "lower_mark_eV": -9.8, "upper_mark_eV": -9.7}, "Tl 6s": {"electrons_per_atom": 1.2, "centre_eV": -5.89, "lower_mark_eV": -11.3, "upper_mark_eV": -5.2}, "Tl 6p": {"electrons_per_atom": 1.4, "centre_eV": null, "lower_mark_eV": null, "upper_mark_eV": -1.7}, "Br 4p": {"electrons_per_atom": 5.5, "centre_eV": -1.45, "lower_mark_eV": -3.0, "upper_mark_eV": -0.5}}, "shares_within_0.3_eV_of_the_valence_band_top_percent": {"Br 4p": 97, "Tl 6p": 1, "the rest": 2}, "shares_within_0.3_eV_of_the_conduction_band_bottom_percent": {"Br 4p": 52, "Tl 6s": 36, "Tl 6p": 1, "the rest": 10}, "shares_of_the_highest_filled_state_percent": {"Br 4p": 98, "the rest": 2}, "shares_of_the_lowest_empty_state_percent": {"Br 4p": 50, "Tl 6s": 37, "the rest": 13}}, "structure": {"cell": {"a": 8.034, "c": 9.5}, "sites": [["Rb", "4b", 0, 0.5, 0], ["Tl", "2a", 0, 0, 0.2061], ["Br", "2a", 0, 0, 0.933], ["Br", "8c", 0.234, 0.234, 0.2582]], "relaxed_in": "r²SCAN+rVV10", "starting_structure": "a calculated one from the Alexandria database"}, "ground_state": {"method": "r²SCAN+rVV10", "program": "our DFT code", "energy_above_hull_meV_per_atom": 46, "magnetic_order": "none"}, "notes_on_the_results": {"notes": ["Part of Tl 6p lies far down, among the s bands, which pull its lower mark down to −13.9 eV, and can pull its centre too, which comes out at −5.86 eV, so neither is given as a value.", "The highest energy at which Rb 4p holds most of the states is −9.72 eV, and the next band begins 3.85 eV above that.", "The remaining notes are on the crystal's structure and ground state.", "Another structure of this formula, one built by analogy with a form of Cs₂TlBr₅, in space group Pnma, lies 40 meV per atom below the crystal."]}, "run_times": {"this_property": ["Our DFT code, r²SCAN+rVV10 single point with density of states (8 atoms, 5×5×5 k-mesh, 10×10×10 k-mesh for the density of states): 9 s on 16 vCPUs (AMD EPYC)."]}}